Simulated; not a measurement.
{"formula": "Ca2RhIr4B4", "space_group": "Fmmm", "property": "electric field gradients and quadrupole couplings", "method": {"name": "r²SCAN", "program": "dft", "known_error": "These runs use's own PAW data, which differ from the ground state's."}, "notes": ["The gradients are for atoms at rest. Vzz is the tensor's principal value of largest size. A coupling is the size of eQVzz/h, for the isotope's tabulated quadrupole moment Q (Stone, IAEA, INDC(NDS)-0833, 2021). A site's number counts its element's sites in the structure's order.", "Spin–orbit coupling is left out, which can move the gradients at and beside Ir. In our tests it moved some heavy elements' by next to nothing, and Bi's in Bi₂Se₃ by over half."], "caution": "Some of these results are doubtful; see the notes after them.", "values": {"sites": {"Ca": {"Vzz_1e21_V_per_m2": -2.92, "asymmetry": 0.83, "isotope": "43Ca", "quadrupole_coupling_size_MHz": 2.88, "highest_NQR_line_MHz": 0.572}, "Rh": {"Vzz_1e21_V_per_m2": 7.08, "asymmetry": 0.76}, "Ir1": {"Vzz_1e21_V_per_m2": 18.3, "asymmetry": 0.12, "Vzz_axis": "at 81° to its shortest bond (to B)", "isotope": "191Ir", "quadrupole_coupling_size_MHz": 361, "highest_NQR_line_MHz": 181}, "Ir2": {"Vzz_1e21_V_per_m2": 28.9, "asymmetry": 0.17, "Vzz_axis": "along b", "isotope": "191Ir", "quadrupole_coupling_size_MHz": 571, "highest_NQR_line_MHz": 287}, "B": {"Vzz_1e21_V_per_m2": 0.85, "asymmetry": 0.46, "isotope": "11B", "quadrupole_coupling_size_MHz": 0.829, "highest_NQR_line_MHz": 0.429}}}, "structure": {"cell": {"a": 5.51, "b": 9.783, "c": 11.275}, "sites": [["Ca", "8i", 0, 0, 0.3594], ["Rh", "4a", 0, 0, 0], ["Ir", "8e", 0.25, 0.25, 0], ["Ir", "8f", 0.25, 0.25, 0.25], ["B", "16m", 0, 0.1606, 0.1311]], "relaxed_in": "r²SCAN", "starting_structure": "a calculated one from the Open Quantum Materials Database"}, "ground_state": {"method": "r²SCAN", "program": "dft", "energy_above_hull_meV_per_atom": 31, "magnetic_order": "none"}, "notes_on_the_results": {"notes": ["By Löwdin's projections in the DFT code, Ir1's d orbitals hold 7.91 electrons, and dxy + dx²−y² − (dxz + dyz)/2 − dz² is −0.39, with z along the axis of Vzz; Ir2's d orbitals hold 7.85 electrons, and dxy + dx²−y² − (dxz + dyz)/2 − dz² is −0.38, with z along the axis of Vzz. These counts move charge from anions to cations, so they compare only between sites with like neighbours, and to about 0.03 electron. A positive imbalance makes Vzz more positive, but uneven p orbitals, which aren't counted, often outweigh it.", "The gradient at Ir1 and Ir2 is less sure than the known error says.", "At Ca, Rh and B, a coarser mesh of k-points may change the gradient by up to a quarter, or by 0.04 × 10²¹ V/m² where it is small.", "Where the asymmetry is near 1, Vzz's sign and axis say little."]}, "run_times": {"this_property": ["r²SCAN single point with electric field gradients (11 atoms, 1,372 k-points): 2.1 min on 4 vCPUs (Intel Xeon).", "r²SCAN single point with electric field gradients on a coarser k-mesh as a check (11 atoms, 675 k-points): 64 s on 4 vCPUs (Intel Xeon).", "r²SCAN single point (11 atoms, 675 k-points): 9 s on 16 vCPUs (AMD EPYC).", "Together these used 15 vCPU-minutes."]}}